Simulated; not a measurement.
{"formula": "Rb2SnSeS2", "space_group": "C2/m", "property": "relaxed structure and formation energy", "method": {"name": "r²SCAN+rVV10", "program": "dft"}, "notes": ["A learned potential took the relaxation's first steps, and DFT finished it. No distortion of lower symmetry was looked for, except any that an order of spins or orbitals brings, so the crystal may be unstable against one.", "The values with spin–orbit coupling rest on a further run, with no atom moved. All the others leave it out.", "The hull is built from a list of measured and predicted phases of these elements, in the same method. Most of those were relaxed by a learned potential and then loosely by DFT, which in a few left the potential's cell as it was.", "A label such as Rb1 counts that element's sites, in the structure's order.", "The formation energy is relative to bcc Rb, grey Sn, trigonal Se and orthorhombic S₈.", "The gap in r²SCAN+rVV10 is typically 20 to 30% too narrow, by our tests."], "caution": "Some of these results are doubtful; see the notes after them.", "values": {"formation_energy_eV_per_atom": -1.103, "energy_above_hull_meV_per_atom": 0, "cohesive_energy_eV_per_atom": 3.43, "band_gap_eV": 2.42, "gap_is_direct": false, "least_direct_gap_eV": 2.56, "density_g_per_cm3": 3.6, "volume_Å3_per_atom": 33.28, "magnetic_order": "none", "formation_energy_with_spin_orbit_eV_per_atom": -1.101, "band_gap_with_spin_orbit_eV": 2.41, "least_direct_gap_with_spin_orbit_eV": 2.49, "dimensions_of_bonding": 3, "is_polar": false, "nearest_neighbours_Å": {"Sn–S": 2.34, "Sn–Se": 2.46, "Rb–S": 3.21}, "neighbours": {"Rb1": "4 S (1 at 3.21, 1 at 3.39 and 2 at 3.56 Å) and 3 Se (1 at 3.52 and 2 at 3.56 Å) [distorted RbS₄Se₃ pentagonal bipyramid]", "Rb2": "5 S (1 at 3.36, 2 at 3.56 and 2 at 3.88 Å) and 2 Se at 3.44 and 3.56 Å [2 more S at 4.44 Å]", "Sn": "3 S (1 at 2.34 and 2 at 2.48 Å) and 1 Se at 2.46 Å [SnS₃Se tetrahedron, angles 94 to 122°]", "Se": "1 Sn at 2.46 Å and 5 Rb (1 at 3.44, 1 at 3.52 and 3 at 3.56 Å)", "S1": "2 Sn at 2.48 Å (86° apart) and 4 Rb (2 at 3.56 and 2 at 3.88 Å)", "S2": "1 Sn at 2.34 Å and 5 Rb at 3.21 to 3.56 Å"}, "shortest_distances_of_other_pairs_Å": {"Sn–Sn": 3.37, "Rb–Sn": 3.92}, "lowest_mixture_of_other_formulas": [{"formula": "Rb2SnS3", "space_group": "P-1", "share_of_atoms": 0.5, "formation_energy_eV_per_atom": -1.118, "structure_is_by_analogy": true}, {"formula": "Rb2SnSe2S", "space_group": "P-1", "share_of_atoms": 0.5, "formation_energy_eV_per_atom": -1.085, "structure_is_from": "OQMD"}], "energy_above_that_mixture_meV_per_atom": -1}, "structure": {"cell": {"a": 13.99, "b": 7.031, "c": 10.018, "beta": 125.85}, "sites": [["Rb", "4i", 0.0781, 0, 0.3639], ["Rb", "4i", 0.3002, 0, 0.1711], ["Sn", "4i", 0.3748, 0, 0.8071], ["Se", "4i", 0.3858, 0, 0.5705], ["S", "4g", 0, 0.2415, 0], ["S", "4i", 0.1938, 0, 0.7711]], "relaxed_in": "r²SCAN+rVV10", "before_relaxation": {"source": "a calculated one, made by putting other elements into a structure from the Materials Project or the Crystallography Open Database and relaxing it with the learned potential PET-OMat", "space_group": "C2/m", "cell": {"a": 14.345, "b": 7.226, "c": 10.284, "beta": 125.46}, "sites": [["Rb", "4i", 0.0798, 0, 0.3715], ["Rb", "4i", 0.3074, 0, 0.1761], ["Sn", "4i", 0.3762, 0, 0.8133], ["Se", "4i", 0.3852, 0, 0.5782], ["S", "4g", 0, 0.2461, 0], ["S", "4i", 0.1981, 0, 0.7783]]}}, "notes_on_the_results": {"notes": ["Through its 1 Se and 3 S, Sn shares an edge with 1 Sn. That count leaves out Rb.", "Another structure of this formula, one from OQMD in space group P-1, lies 1 meV per atom below the crystal, which counts as a tie, and has nearly the same volume.", "No moments survive from a start with parallel spins.", "The band gap is indirect, from the zone-boundary point k = (1, 0, 0) to Γ. The least direct gap lies at Γ. Here k is in the reciprocal axes of the conventional cell."], "on_the_method": {"known_error": "On compounds with a large volume per atom in our tests, it missed measured formation enthalpies by 0.06 eV per atom and volumes by 1.7% on average. Its competing phases and elements may have used any of our builds. Put on one zero, their energies agreed within 0.13 meV per atom in nine of ten, but about one magnetic run in fifty ended in another state."}}, "run_times": {"relaxation_and_ground_state": ["The learned potential PET-MAD, first guess at the structure, which DFT may not use (12 atoms): 17 s on 4 vCPUs (AMD EPYC).", "r²SCAN+rVV10 single point, 2 runs (12 atoms): 9 s (18 k-points) and 18 s (30 k-points, spin-polarised) on 4 vCPUs (Intel Xeon).", "r²SCAN+rVV10 single point (12 atoms, 108 k-points): 5 s on 16 vCPUs (AMD EPYC).", "r²SCAN+rVV10 relaxation (12 atoms, 30 k-points, 7 steps): 7 s on 16 vCPUs (AMD EPYC).", "r²SCAN+rVV10 single point with band energies (12 atoms, 30 k-points, bands at 73 k-points): 6 s on 16 vCPUs (AMD EPYC).", "r²SCAN+rVV10 single point with band energies (12 atoms, 30 k-points, bands at 10 k-points): 15 s on 4 vCPUs (Intel Xeon).", "r²SCAN+rVV10+SOC single point with band energies (12 atoms, 18 k-points, bands at 11 k-points): 6 s on 16 vCPUs (AMD EPYC).", "Together these used 10 vCPU-minutes."]}}